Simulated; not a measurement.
{"formula": "CeAu4Cd2", "space_group": "I4/mmm", "property": "a calculation that gave no result", "of": {"calculation": "small strains"}, "method": {"name": "small strains, for the crystal as relaxed in r²SCAN", "program": "The DFT code for the ground state"}, "notes": ["The remaining notes are on the crystal's structure and ground state.", "r²SCAN leaves the 4f electron of trivalent Ce at the Fermi level, which can make an insulator a metal. A partly filled 4f shell has several states in r²SCAN, and a calculation can end in one that is up to 0.1 eV per atom above the lowest.", "r²SCAN can give a metal moments that are too large, or that the real one lacks, and can choose the wrong order."], "structure": {"cell": {"a": 7.178, "c": 5.58}, "sites": [["Ce", "2a", 0, 0, 0], ["Au", "8h", 0.3043, 0.3043, 0], ["Cd", "4d", 0, 0.5, 0.25]], "relaxed_in": "r²SCAN", "starting_structure": "a calculated one from the Open Quantum Materials Database"}, "ground_state": {"method": "r²SCAN", "program": "dft", "energy_above_hull_meV_per_atom": 0, "magnetic_order": "antiferromagnetic"}, "notes_on_the_results": {"notes": ["A strained cell's electrons did not reach self-consistency."]}, "run_times": {"this_calculation": ["r²SCAN relaxation in a fixed cell for the elastic constants, with its SCF unconverged, 7 runs (14 atoms, 320 k-points, spin-polarised): 6.5 to 18 min each on 16 vCPUs (AMD EPYC), summing to 77 min."]}}